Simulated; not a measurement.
{"formula": "Ba8SrSb6", "space_group": "R-3", "property": "phonon spectrum", "method": {"name": "harmonic phonons by finite displacements in r²SCAN+rVV10", "program": "The DFT code for the forces and phonopy 4.13 for the interpolation, with our own scripts for the force constants and sums", "known_error": "In our tests of r²SCAN on insulators without moments, the highest optical frequency at Γ, without any longitudinal shift, was typically 1.3% from the measured one (91 crystals) and the entropy at 298 K 1.2% (62), with nine in ten within about 6 and 4%, but one soft polar mode was 30% too low."}, "notes": ["The force constants are from frozen waves at 4 distinct wavevectors, on a superlattice that is at least 18 Å across.", "The LO–TO splitting is from Born charges and ε∞ found by perturbation theory with r²SCAN.", "The optical frequencies at Γ are without the shift of the longitudinal modes.", "The sums over the modes are given whether or not the crystal survives to each temperature, and leave out anharmonicity and thermal expansion.", "An instability between the calculated wavevectors could be missed, as could a weak one to a uniform strain.", "The Debye temperature is that of a Debye spectrum with the same mean frequency, and can lie far from the usual one, which rests on the sound waves.", "The dispersion's lines are in the reciprocal axes of the conventional cell, and run from Γ up to the wave that doubles the primitive cell. A point with * is interpolated, which is least sure for the lowest branches, and can make a real mode imaginary. At ζ = 0 the longitudinal modes have their shift for that direction.", "Wavevectors q are in the reciprocal axes of the conventional cell.", "The values leave out spin–orbit coupling."], "caution": "The crystal's structure or ground state is in some doubt; see the notes after the results.", "values": {"has_imaginary_modes": false, "highest_frequency_cm-1": 141, "optical_frequencies_at_gamma_cm-1": [41, 42, 44, 44, 47, 47, 60, 60, 61, 62, 62, 64, 64, 64, 69, 70, 71, 75, 75, 82, 82, 83, 85, 85, 89, 98, 99, 99, 102, 102, 110, 110, 110, 110, 111, 111, 113, 113, 116, 118, 118, 119], "highest_longitudinal_frequency_at_gamma_cm-1": 141, "frequencies_at_zone_boundary_cm-1": {"q = (1/2, 0, 1/2)": [27, 29, 33, 34, 37, 43, 45, 46, 51, 56, 57, 57, 62, 63, 64, 65, 66, 66, 67, 72, 72, 76, 76, 80, 80, 84, 86, 92, 93, 97, 98, 98, 100, 109, 110, 110, 113, 114, 115, 116, 118, 119, 120, 129, 132], "q = (0, 0, 3/2)": [30, 30, 33, 35, 42, 42, 44, 44, 51, 51, 53, 58, 59, 59, 60, 62, 62, 72, 74, 76, 76, 76, 80, 87, 87, 90, 90, 94, 94, 98, 98, 105, 108, 110, 110, 110, 111, 111, 112, 115, 115, 115, 117, 117, 120], "q = (0, 1/2, 1)": [32, 33, 36, 37, 39, 40, 40, 44, 47, 51, 54, 57, 59, 66, 66, 68, 69, 69, 70, 72, 74, 75, 79, 80, 81, 83, 88, 90, 91, 94, 96, 98, 99, 107, 110, 112, 113, 115, 115, 116, 119, 120, 120, 127, 129]}, "dispersion_cm-1": {"(ζ, 0, 0)": {"ζ = 0": [0, 0, 0, 41, 42, 44, 44, 47, 47, 60, 60, 61, 62, 62, 64, 64, 64, 69, 70, 71, 75, 82, 82, 82, 83, 85, 86, 89, 98, 99, 99, 102, 102, 110, 110, 110, 111, 111, 111, 113, 116, 118, 118, 119, 141], "ζ = 3/4*": [26, 29, 30, 39, 42, 43, 44, 45, 50, 52, 53, 55, 57, 63, 64, 66, 67, 69, 71, 74, 75, 76, 80, 81, 82, 85, 87, 94, 96, 97, 99, 102, 104, 105, 107, 108, 112, 114, 114, 116, 117, 119, 119, 123, 128], "ζ = 3/2": [32, 33, 36, 37, 39, 40, 40, 44, 47, 51, 54, 57, 59, 66, 66, 68, 69, 69, 70, 72, 74, 75, 79, 80, 81, 83, 88, 90, 91, 94, 96, 98, 99, 107, 110, 112, 113, 115, 115, 116, 119, 120, 120, 127, 129]}, "(ζ, ζ, 0)": {"ζ = 0": [0, 0, 0, 41, 42, 44, 44, 47, 47, 60, 60, 61, 62, 62, 64, 64, 64, 69, 70, 71, 75, 82, 82, 82, 83, 85, 86, 89, 98, 99, 99, 102, 102, 110, 110, 110, 111, 111, 111, 113, 116, 118, 118, 119, 141], "ζ = 1/3*": [31, 33, 35, 36, 37, 42, 45, 46, 48, 51, 55, 57, 59, 64, 66, 67, 68, 68, 69, 70, 73, 76, 77, 80, 83, 85, 88, 89, 91, 95, 98, 99, 100, 108, 109, 110, 113, 114, 115, 116, 118, 120, 123, 128, 130], "ζ = 1/2": [32, 33, 36, 37, 39, 40, 40, 44, 47, 51, 54, 57, 59, 66, 66, 68, 69, 69, 70, 72, 74, 75, 79, 80, 81, 83, 88, 90, 91, 94, 96, 98, 99, 107, 110, 112, 113, 115, 115, 116, 119, 120, 120, 127, 129]}, "(0, 0, ζ)": {"ζ = 0": [0, 0, 0, 41, 42, 44, 44, 47, 47, 60, 60, 61, 62, 62, 64, 64, 64, 69, 70, 71, 75, 75, 82, 82, 84, 85, 85, 98, 99, 99, 102, 102, 110, 110, 110, 110, 111, 111, 113, 113, 116, 118, 118, 119, 123], "ζ = 3/4*": [19, 19, 31, 32, 41, 41, 45, 46, 46, 56, 56, 60, 60, 61, 63, 65, 65, 67, 75, 75, 75, 75, 80, 80, 80, 91, 91, 94, 94, 99, 103, 103, 108, 108, 108, 110, 110, 112, 114, 114, 114, 118, 118, 119, 120], "ζ = 3/2": [30, 30, 33, 35, 42, 42, 44, 44, 51, 51, 53, 58, 59, 59, 60, 62, 62, 72, 74, 76, 76, 76, 80, 87, 87, 90, 90, 94, 94, 98, 98, 105, 108, 110, 110, 110, 111, 111, 112, 115, 115, 115, 117, 117, 120]}}, "density_of_states": {"bin_width_cm-1": 10, "percent_of_modes": [0, 1, 2, 8, 9, 9, 13, 11, 8, 10, 9, 15, 5, 1, 0]}, "mean_frequency_cm-1": 79, "mean_frequency_by_element_cm-1": {"Ba": 73, "Sr": 75, "Sb": 88}, "debye_temperature_of_the_mean_frequency_K": 152, "widest_gap_cm-1": 0, "zero_point_energy_meV_per_atom": 14.8, "vibrational_free_energy_meV_per_atom": {"50 K": 13, "100 K": 3, "200 K": -32, "298 K": -80, "600 K": -270, "1000 K": -582}, "vibrational_entropy_J_per_K_mol_atoms": {"50 K": 11.5, "100 K": 25.1, "200 K": 41.3, "298 K": 51.1, "600 K": 68.4, "1000 K": 81.1}, "isochoric_heat_capacity_J_per_K_mol_atoms": {"50 K": 16.3, "100 K": 22.2, "200 K": 24.2, "298 K": 24.6, "600 K": 24.9, "1000 K": 24.9}, "isochoric_specific_heat_at_298_K_J_per_g_K": 0.193, "mean_on_site_force_constant_N_per_m": {"Ba": 51, "Sr": 32, "Sb": 61}, "rms_displacement_along_one_axis_at_298_K_Å": {"Ba": 0.135, "Sr": 0.154, "Sb": 0.12}, "rms_displacement_along_one_axis_at_0_K_Å": {"Ba": 0.045, "Sr": 0.054, "Sb": 0.043}, "rms_displacement_by_axis_at_298_K_Å": {"Ba": {"c": 0.142, "perpendicular to c": 0.132}, "Sr": {"c": 0.15, "perpendicular to c": 0.156}, "Sb": {"c": 0.119, "perpendicular to c": 0.12}}}, "structure": {"cell": {"a": 10.132, "c": 21.972}, "sites": [["Ba", "6c", 0, 0, 0.3337], ["Ba", "18f", 0.0012, 0.3323, 0.2324], ["Sr", "3a", 0, 0, 0], ["Sb", "18f", 0.0009, 0.3292, 0.0699]], "relaxed_in": "r²SCAN+rVV10", "starting_structure": "a calculated one from the Alexandria database"}, "ground_state": {"method": "r²SCAN+rVV10", "program": "dft", "energy_above_hull_meV_per_atom": 35, "magnetic_order": "none"}, "notes_on_the_results": {"notes": ["The zone's boundary is listed only where a wave doubles the cell. The softest mode there has 67% of its kinetic energy on Ba and 33% on Sb. Ba moves furthest.", "The spectrum has no gap wider than 6 cm⁻¹.", "The remaining notes are on the crystal's structure and ground state.", "In r²SCAN+rVV10, a gap as narrow as this crystal's is often half the real one, or less."]}, "run_times": {"this_property": ["r²SCAN+rVV10 single point, 73 runs: from 16 s (15 atoms, 96 k-points) to 1.9 min (30 atoms, 48 k-points) on 16 vCPUs, summing to 86 min.", "r²SCAN DFPT permittivity and Born charges with their ground state (15 atoms, 4×4×4 k-mesh, further k-points of its own for the field's response): 93 s on 16 vCPUs (AMD EPYC).", "phonopy, phonon spectrum and thermal properties from given force constants (15 atoms): 3 s on 4 vCPUs (AMD EPYC).", "phonopy, phonon density of states from given force constants (15 atoms): 2 s on 4 vCPUs (AMD EPYC).", "phonopy, phonon dispersion from given force constants (15 atoms): 2 s on 4 vCPUs (AMD EPYC).", "Together these used 23 vCPU-hours."]}}